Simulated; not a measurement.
{"reaction": "[TiO(H₂O)₅]²⁺ + C₇H₆O₃ ⇌ [Ti(C₇H₅O₃)(OH)(H₂O)₃]²⁺ + 2 H₂O", "what": "Exchange of hydroxide, oxide or water for C₇H₆O₃, to give Ti(IV) with 1 × salicylate, at a net charge of +2", "ligand": {"name": "salicylate", "as_a_neutral_molecule": "C₇H₆O₃", "SMILES_without_its_movable_protons,_and_with_its_donors_numbered": "[O-:1]c1ccccc1C([O-:2])=[O:3]"}, "about": "An equilibrium in water at 25 °C and infinite dilution, of the sort that decides what wet etches, cleans and polishes dissolve and keep in solution. A complex here has one central atom, and is given in its lowest form found, with whatever number of bound waters that has. Ions and ligands are crossed to fill series, so many of these species would really precipitate, polymerise or react further, or form too slowly to be seen, and none of that is considered.", "series": ["Exchange of hydroxide, oxide or water for C₇H₆O₃, to give M(IV) with 1 × salicylate, at a net charge of +2", "Exchange of hydroxide, oxide or water for L, with a charge of 0, to give Ti(IV) with 1 × L, at a net charge of +2", "Exchange of hydroxide, oxide or water for C₇H₆O₃, to give Ti(IV) with n × salicylate, at a net charge of +2", "Exchange of hydroxide, oxide or water for C₇H₆O₃, to give Ti(IV) with 1 × salicylate, at a net charge of q"], "method": {"solvent": "There are two models of the water, both inside a continuum. The fuller one gives each solute 12 explicit outer waters, beyond any that are bound to its centre. The other has no outer waters. The continuum has no hydrogen bonds, and hydrates small or highly charged ions too weakly, so without outer waters a reaction that neutralises charge is often too favourable by many powers of ten.", "structures": "The learned potential OrbMol-v2, with a cheap continuum and corrections from DFT, searched the number of bound waters, the donors, the protons' places, the shape and the conformation. The lowest forms were then relaxed in B3LYP-D4 by PySCF, in C-PCM water with SMD's radii, with def2-SVP on H to F, def2-TZVP on heavier atoms (less the main groups' f functions), and diffuse functions on N, chalcogens and halogens. They were ranked by their free energy in ωB97M-V, the main method, less 8 kJ/mol for each bound water, which is our estimate of its gain from outer waters. The lowest was given outer waters, as were any close second and any likely form with one or two more bound waters, which may last only among outer ones. The lowest of those was then taken, by that method and the potential's vibrations, or by DFT's own where those were in doubt. It's used in every method. The model with no outer waters uses the form from which that cluster was begun, which needn't be its own lowest. Except under its clusters, a species is described below as it is with no outer waters.", "outer_waters": "The learned potential searched about 250 arrangements of the outer waters on that form, and B3LYP-D4 relaxed the whole of the likeliest cluster in which the solute keeps its protons and ligands. Its vibrations are from one-sided differences of DFT's forces, less the potential's estimate of their anharmonic error. A solute X has the chemical potential of X(H₂O)₁₂, less that of (H₂O)₁₂ at a twelfth of the liquid's concentration. One minimum so stands for the liquid's many arrangements. Bound waters may come off as it relaxes, which leaves more than 12 outer ones, and those further ones are subtracted at water's own chemical potential. The solute's conformation isn't searched again among the waters, so it may keep an inner hydrogen bond that they would really open. A free ligand, or an ion with only water's ligands, usually has the mean of two or three independent searches. Any CCSD(T) value with outer waters is ωB97M-V's, plus what CCSD(T) changes in the reaction without them, in which each proton is for this counted as H₃O⁺ less H₂O. There is none if a species has another form among the waters.", "free_energies": "All methods share the terms for nuclear motion: a rigid rotor with B3LYP-D4's unscaled harmonic vibrations, from differences of its forces, with Grimme's free-rotor entropy for modes under about 100 cm⁻¹. Small imaginary wavenumbers, which waters' nearly free turns often give, count as real. The terms include the spin's multiplicity and the symmetry number, which for a complex and its clusters is that of its donors on the nearest ideal polyhedron, halved if it's chiral and its ligand isn't. A linear complex has the whole molecule's, if that is larger. Other forms, conformers and orbital degeneracy aren't counted. Solutes are at 1 mol/L, and water is the pure liquid.", "stand_ins": "So it searched again, with a closed-shell element standing in for the centre, for the outer waters of [TiO(H₂O)₅]²⁺, and for the outer waters of [Ti(C₇H₅O₃)(OH)(H₂O)₃]²⁺. DFT relaxed both results with the real element, and the second was taken if it was clearly lower or a new form.", "energies": "Final energies are single points by PySCF, in the def2-TZVPD basis with density fitting, in SMD's continuum of water at 25 °C, with SMD18's radii for Br and I and at least 2 Å for each metal. Elements past Kr have def2's scalar-relativistic core potentials, and there is no other relativity, no spin–orbit coupling and no counterpoise correction. The second continuum is C-PCM, with 1.2 times the van der Waals radii (1.32 Å for H, and at least 2.4 Å for metals) and no surface tensions. The values in a vacuum are on the same structures. There most ions with two or more negative charges don't bind their last electrons, which only the basis holds in. ωB97M-V was repeated in def2-QZVPPD, as a check of the basis. Psi4 repeated ωB97M-V as a second code, with PCMSolver's IEF-PCM on the same spheres, in the median of five tilings. It began from PySCF's orbitals in a small basis, and took from PySCF SMD's surface tensions and any core potentials' integrals.", "water": "With outer waters, a water molecule's chemical potential is the step from (H₂O)₁₂ to (H₂O)₁₃, by the means of about 16 searches of each. Without them, it's that of one molecule in the continuum, at 55.34 mol/L.", "properties": "Charges, spins and Wiberg's bond orders are of ωB97M-V's orbitals in SMD, in intrinsic atomic orbitals that are built on the free atoms' Hartree–Fock orbitals. The frontier levels are that calculation's too, where the lowest empty one is often a diffuse state, and the dipole is about the centre of mass.", "tests": "Of 464 species that were searched again with twice the starts, 13 came out over 14 kJ/mol lower with outer waters, which is 2.5 powers of ten in a constant, and 13 as much higher. The largest fall was 25 kJ/mol. Of 925 searches of outer waters on ions that had several, 1 ended over 25 kJ/mol above their middle one, or the lower of two. Such a stray is left out, but wouldn't be noticed in a complex with a ligand, which nearly always has only one. In 189 reactions with no outer waters, ωB97M-V/def2-QZVPPD was 2.9 kJ/mol from the main method on average (4.2% of their free energies' mean size). In 189 reactions with no outer waters, ωB97M-V by Psi4 was 0.9 kJ/mol from the main method on average (1.3% of their free energies' mean size).", "runs": "The runs below include those on rival forms, whose warnings needn't apply to the forms that are used."}, "doubts": ["Some of these results are doubtful; see the notes after them."], "free_energy's_parts_kJ_per_mol": {"ωB97M-V energy in a vacuum": -91.2, "ωB97M-V SMD solvation": 107.1, "B3LYP-D4 nuclear motion, with spin and symmetry": -11.0, "total with no outer waters": 4.9, "ωB97M-V change to the model with outer waters": -27.2, "total with 12 outer waters": -22.3}, "species": [{"species": "[TiO(H₂O)₅]²⁺", "spin": "singlet", "coordination_number": 6, "shape": "octahedral", "opposite_each_other": ["H₂O and H₂O", "H₂O and H₂O", "H₂O and O"], "bonds_to_the_centre": [{"donor": "O", "B3LYP-D4_lengths_Å": [1.616], "ωB97M-V_bond_orders": [2.12]}, {"donor": "H₂O", "B3LYP-D4_lengths_Å": [2.069, 2.074, 2.078, 2.078, 2.309], "ωB97M-V_bond_orders": [0.4, 0.4, 0.39, 0.39, 0.18]}], "ωB97M-V_charges_e": {"Ti": 1.46, "H₂O, on average": 0.22, "O": -0.54}, "most_positive_proton": {"on": "O", "ωB97M-V_charge_e": 0.457, "B3LYP-D4_bond_length_Å": 0.972}, "ωB97M-V_levels_eV": {"highest filled": -12.238, "lowest empty": -0.121}, "ωB97M-V_dipole_D": 10.23, "ωB97M-V_SMD_solvation_energy_kJ_per_mol": -983.9, "B3LYP-D4_zero_point_energy_kJ_per_mol": 331.2, "symmetry_number": 4, "searched": {"relaxations by the learned potential": 264, "constitutions ranked by DFT": 16, "forms that DFT began to relax": 6}, "other_forms": [{"form": "[Ti(OH)₂(H₂O)₄]²⁺", "spin": "singlet", "shape": "octahedral", "donors": {"H₂O": 4, "OH": 2}}, {"form": "[TiO(H₂O)₆]²⁺", "spin": "singlet", "shape": "pentagonal bipyramidal", "donors": {"O": 1, "H₂O": 6}}], "forms_compared_with_outer_waters": {"about": "Each is from its own search, and as DFT left it. Their free energies are by ωB97M-V and the learned potential's vibrations, and are unsure by about 10 kJ/mol. ", "forms": [{"form": "[TiO(H₂O)₅]²⁺", "spin": "singlet", "shape": "octahedral", "donors": {"H₂O": 5, "O": 1}, "free_energy_kJ_per_mol": 0}, {"form": "[Ti(OH)₂(H₂O)₄]²⁺", "spin": "singlet", "shape": "octahedral", "donors": {"H₂O": 4, "OH": 2}, "free_energy_kJ_per_mol": 2}, {"form": "[TiO(H₂O)₆]²⁺", "spin": "singlet", "shape": "pentagonal bipyramidal", "donors": {"H₂O": 6, "O": 1}, "free_energy_kJ_per_mol": 41}]}, "its_clusters_with_outer_waters": [{"hydrogen_bonds_given_to_the_outer_waters": 9, "hydrogen_bonds_taken_from_them": 2, "ωB97M-V_charge_on_them_e": 0.73, "B3LYP-D4_bonds_to_the_centre_Å": {"O": [1.625], "H₂O": [2.032, 2.038, 2.077, 2.08, 2.508]}, "ωB97M-V_chemical_potential_less_that_with_no_outer_waters_kJ_per_mol": -43.9}, {"hydrogen_bonds_given_to_the_outer_waters": 10, "hydrogen_bonds_taken_from_them": 2, "ωB97M-V_charge_on_them_e": 0.79, "B3LYP-D4_bonds_to_the_centre_Å": {"O": [1.629], "H₂O": [2.034, 2.04, 2.065, 2.065, 2.54]}, "ωB97M-V_chemical_potential_less_that_with_no_outer_waters_kJ_per_mol": -38.7}]}, {"species": "C₇H₆O₃", "spin": "singlet", "the_ligands'_movable_protons_are_on": {"phenolic O": 1, "carboxyl O": 1}, "most_positive_proton": {"on": "O", "ωB97M-V_charge_e": 0.435, "B3LYP-D4_bond_length_Å": 0.976}, "ωB97M-V_most_negative_donor's_charge_e": -0.59, "ωB97M-V_levels_eV": {"highest filled": -8.823, "lowest empty": 0.393}, "ωB97M-V_dipole_D": 3.48, "ωB97M-V_SMD_solvation_energy_kJ_per_mol": -26.5, "B3LYP-D4_zero_point_energy_kJ_per_mol": 313.2, "symmetry_number": 1, "searched": {"relaxations by the learned potential": 176, "constitutions ranked by DFT": 2, "forms that DFT began to relax": 3}, "its_clusters_with_outer_waters": [{"hydrogen_bonds_given_to_the_outer_waters": 1, "hydrogen_bonds_taken_from_them": 3, "ωB97M-V_charge_on_them_e": -0.01, "ωB97M-V_chemical_potential_less_that_with_no_outer_waters_kJ_per_mol": 15.4}, {"hydrogen_bonds_given_to_the_outer_waters": 1, "hydrogen_bonds_taken_from_them": 3, "ωB97M-V_charge_on_them_e": 0.0, "ωB97M-V_chemical_potential_less_that_with_no_outer_waters_kJ_per_mol": 11.0}, {"hydrogen_bonds_given_to_the_outer_waters": 1, "hydrogen_bonds_taken_from_them": 4, "ωB97M-V_charge_on_them_e": -0.02, "ωB97M-V_chemical_potential_less_that_with_no_outer_waters_kJ_per_mol": 16.0}]}, {"species": "[Ti(C₇H₅O₃)(OH)(H₂O)₃]²⁺", "spin": "singlet", "coordination_number": 6, "shape": "distorted octahedral", "opposite_each_other": ["H₂O and H₂O", "H₂O and phenolic O of C₇H₅O₃", "OH and carboxyl O of C₇H₅O₃"], "bonds_to_the_centre": [{"donor": "phenolic O of C₇H₅O₃", "B3LYP-D4_lengths_Å": [1.812], "ωB97M-V_bond_orders": [0.98]}, {"donor": "carboxyl O of C₇H₅O₃", "B3LYP-D4_lengths_Å": [2.083], "ωB97M-V_bond_orders": [0.35]}, {"donor": "OH", "B3LYP-D4_lengths_Å": [1.763], "ωB97M-V_bond_orders": [1.25]}, {"donor": "H₂O", "B3LYP-D4_lengths_Å": [2.067, 2.07, 2.092], "ωB97M-V_bond_orders": [0.41, 0.42, 0.37]}], "ωB97M-V_charges_e": {"Ti": 1.53, "C₇H₅O₃": -0.08, "OH": -0.19, "H₂O, on average": 0.25}, "the_ligands'_movable_protons_are_on": {"carboxyl O": 1}, "most_positive_proton": {"on": "O", "ωB97M-V_charge_e": 0.457, "B3LYP-D4_bond_length_Å": 0.973}, "ωB97M-V_levels_eV": {"highest filled": -9.277, "lowest empty": -1.117}, "ωB97M-V_dipole_D": 16.37, "ωB97M-V_SMD_solvation_energy_kJ_per_mol": -841.7, "B3LYP-D4_zero_point_energy_kJ_per_mol": 518.0, "symmetry_number": 1, "searched": {"relaxations by the learned potential": 220, "constitutions ranked by DFT": 32, "forms that DFT began to relax": 9}, "other_forms": [{"form": "[TiO(C₇H₆O₃)(H₂O)₄]²⁺", "spin": "singlet", "shape": "octahedral", "donors": {"carboxyl O of C₇H₆O₃": 1, "H₂O": 4, "O": 1}, "the_ligands'_movable_protons_are_on": {"phenolic O": 1, "carboxyl O": 1}}], "B3LYP-D4_harmonic_wavenumbers_cm⁻¹": "34 52 88 109 122 129 157 159 161 170 179 194 200 214 236 266 282 284 316 329 336 346 362 391 425 432 442 453 465 536 551 581 625 663 670 678 699 720 773 782 804 821 911 912 1004 1040 1056 1117 1154 1172 1198 1274 1291 1376 1444 1468 1503 1564 1568 1584 1592 1630 1647 3197 3210 3218 3229 3682 3712 3718 3726 3779 3790 3796 3805", "B3LYP-D4_atoms_Å": "Ti 0.000 0.000 0.000; O -1.242 -1.229 0.479; C -1.634 -2.461 0.132; C -2.793 -2.988 0.716; C -3.219 -4.269 0.373; C -2.499 -5.042 -0.552; C -1.348 -4.527 -1.134; C -0.896 -3.232 -0.805; C 0.315 -2.686 -1.408; O 0.765 -1.543 -1.172; O 0.951 -3.468 -2.247; H -3.342 -2.377 1.434; H -4.125 -4.672 0.832; H -2.841 -6.045 -0.814; H -0.783 -5.121 -1.852; O -0.304 1.392 1.037; O -1.205 0.513 -1.599; O 1.472 -0.659 1.298; O 1.460 1.036 -1.083; H 1.925 1.787 -0.676; H 1.961 -0.011 1.833; H 0.099 2.194 1.410; H -0.855 1.064 -2.321; H 2.103 -1.345 1.018; H 2.098 0.561 -1.642; H 1.742 -3.018 -2.603; H -1.779 -0.164 -1.998", "forms_compared_with_outer_waters": {"about": "Each is from its own search, and as DFT left it. Their free energies are by ωB97M-V and the learned potential's vibrations, and are unsure by about 10 kJ/mol. ", "forms": [{"form": "[Ti(C₇H₅O₃)(OH)(H₂O)₃]²⁺", "spin": "singlet", "shape": "octahedral", "donors": {"phenolic O of C₇H₅O₃": 1, "carboxyl O of C₇H₅O₃": 1, "OH": 1, "H₂O": 3}, "the_ligands'_movable_protons_are_on": {"carboxyl O": 1}, "free_energy_kJ_per_mol": 0}, {"form": "[TiO(C₇H₆O₃)(H₂O)₄]²⁺", "spin": "singlet", "shape": "octahedral", "donors": {"carboxyl O of C₇H₆O₃": 1, "H₂O": 4, "O": 1}, "the_ligands'_movable_protons_are_on": {"phenolic O": 1, "carboxyl O": 1}, "free_energy_kJ_per_mol": 21}]}, "its_clusters_with_outer_waters": [{"hydrogen_bonds_given_to_the_outer_waters": 8, "hydrogen_bonds_taken_from_them": 1, "ωB97M-V_charge_on_them_e": 0.79, "B3LYP-D4_bonds_to_the_centre_Å": {"phenolic O of C₇H₅O₃": [1.854], "carboxyl O of C₇H₅O₃": [2.075], "OH": [1.746], "H₂O": [2.035, 2.069, 2.103]}, "ωB97M-V_chemical_potential_less_that_with_no_outer_waters_kJ_per_mol": -72.5}], "the_first_cluster's_B3LYP-D4_atoms_Å": "Ti 0.000 0.000 0.000; O -1.140 -1.313 0.644; C -1.531 -2.541 0.299; C -2.541 -3.160 1.056; C -2.971 -4.444 0.737; C -2.405 -5.146 -0.341; C -1.404 -4.547 -1.094; C -0.954 -3.245 -0.795; C 0.099 -2.622 -1.595; O 0.467 -1.437 -1.422; O 0.667 -3.337 -2.523; H -2.973 -2.610 1.894; H -3.759 -4.909 1.335; H -2.748 -6.153 -0.585; H -0.954 -5.079 -1.933; O -0.173 1.308 1.144; O -1.414 0.673 -1.300; O 1.666 -0.810 0.921; O 1.367 1.028 -1.223; H 1.380 2.020 -1.109; H 2.003 -0.391 1.760; H 0.174 2.221 1.436; H -1.433 1.665 -1.452; H 2.443 -0.964 0.323; H 1.279 0.847 -2.203; H 1.440 -2.796 -2.960; H -1.479 0.227 -2.196; O 1.211 3.657 -0.860; H 1.868 4.286 -1.196; H 1.159 3.782 0.124; O -1.492 -0.426 -3.704; H -1.612 -1.388 -3.729; H -2.181 -0.041 -4.306; O 0.764 3.618 1.775; H 0.057 4.220 2.129; H 1.466 3.505 2.467; O -1.393 3.297 -1.555; H -1.641 3.665 -2.417; H -0.448 3.553 -1.405; O 3.543 -0.867 -1.040; H 4.482 -0.718 -0.848; H 3.171 0.015 -1.236; O 1.115 0.385 -3.815; H 0.168 0.113 -3.899; H 1.267 1.057 -4.497; O 2.585 -1.949 -3.497; H 2.120 -1.117 -3.754; H 3.067 -1.689 -2.680; O 2.682 3.029 3.588; H 3.571 3.336 3.355; H 2.710 2.052 3.478; O -1.355 5.106 2.533; H -1.273 6.055 2.354; H -1.979 4.762 1.842; O 2.536 0.242 3.231; H 1.913 -0.054 3.916; H 3.378 -0.180 3.469; O -3.364 0.659 -5.330; H -2.976 1.209 -6.029; H -3.970 1.254 -4.860; O -2.951 3.945 0.648; H -3.719 4.456 0.354; H -2.432 3.761 -0.170"}], "notes_on_the_results": {"doubts": ["[Ti(C₇H₅O₃)(OH)(H₂O)₃]²⁺: Psi4's energy in water changes by 0.09 eV on another tiling of its cavity."]}, "run_times": ["a search by a learned potential (OrbMol-v2, with a cheap continuum), with single points by B3LYP-D4 in C-PCM water in PySCF, 3 runs (3 to 20 atoms): 18 to 310 s each on 8 vCPUs (AMD EPYC, Intel Xeon).", "relaxation of the likeliest forms by B3LYP-D4 in C-PCM water, in PySCF, 3 runs (16 to 20 atoms): 195 to 337 s each on 8 vCPUs (AMD EPYC).", "a search by a learned potential (OrbMol-v2, with a cheap continuum), with single points and forces by B3LYP-D4 in C-PCM water in PySCF (20 atoms): 174 s on 8 vCPUs (Intel Xeon).", "relaxation of the likeliest forms by B3LYP-D4 in C-PCM water, in PySCF (3 atoms): 17 s on 4 vCPUs (AMD EPYC).", "vibrations by B3LYP-D4 in C-PCM water, in PySCF (3 atoms): 5 s on 4 vCPUs (AMD EPYC).", "def2-TZVPD single points in PySCF, in four functionals in SMD water, and in ωB97M-V also in C-PCM and a vacuum, 7 runs (3 to 20 atoms): 11 to 858 s each on 4 vCPUs (AMD EPYC).", "vibrations by B3LYP-D4 in C-PCM water, in PySCF, 7 runs (16 to 30 atoms): 162 to 2,437 s each on 16 vCPUs (AMD EPYC, Intel Xeon).", "a search for forms with more bound waters by a learned potential (OrbMol-v2, with a cheap continuum), with single points by B3LYP-D4 in C-PCM water in PySCF, 2 runs (20 to 33 atoms): 55 to 266 s each on 8 vCPUs (AMD EPYC).", "a search of outer waters by a learned potential (OrbMol-v2, with a cheap continuum), 11 runs (52 to 66 atoms): 559 to 1,646 s each on 32 vCPUs (AMD EPYC, Intel Xeon).", "relaxation with outer waters by B3LYP-D4 in C-PCM water, in PySCF, 15 runs (52 to 56 atoms): 455 to 1,693 s each on 16 vCPUs (AMD EPYC, Intel Xeon).", "a search of outer waters by a learned potential (OrbMol-v2, with a cheap continuum), with a closed-shell stand-in for the centre, 8 runs (53 to 66 atoms): 1,128 to 2,131 s each on 32 vCPUs (AMD EPYC, Intel Xeon).", "def2-TZVPD single points in PySCF, in three functionals in SMD water, 9 runs (52 to 56 atoms): 1,061 to 1,744 s each on 16 vCPUs (AMD EPYC, Intel Xeon).", "vibrations with outer waters by B3LYP-D4 in C-PCM water, in PySCF, 14 runs (52 to 63 atoms): 1,557 to 3,486 s each on 32 vCPUs (AMD EPYC, Intel Xeon).", "a search by a learned potential (OrbMol-v2, with a cheap continuum), with single points and forces by B3LYP-D4 in C-PCM water in PySCF (36 atoms): 1,199 s on 16 vCPUs (AMD EPYC).", "relaxation of the likeliest forms by B3LYP-D4 in C-PCM water, in PySCF (30 atoms): 987 s on 16 vCPUs (AMD EPYC).", "def2-TZVPD single points in PySCF, in four functionals in SMD water, and in ωB97M-V also in C-PCM and a vacuum, 4 runs (27 to 30 atoms): 1,299 to 1,692 s each on 8 vCPUs (AMD EPYC, Intel Xeon).", "relaxation with outer waters by B3LYP-D4 in C-PCM water, in PySCF, 4 runs (63 to 66 atoms): 991 to 2,043 s each on 32 vCPUs (AMD EPYC, Intel Xeon).", "def2-TZVPD single points in PySCF, in three functionals in SMD water, 2 runs (63 to 66 atoms): 1,984 to 2,215 s each on 32 vCPUs (AMD EPYC, Intel Xeon).", "ωB97M-V/def2-QZVPPD single point in SMD water, in PySCF, 2 runs (16 to 17 atoms): 101 to 352 s each on 8 vCPUs (AMD EPYC).", "ωB97M-V/def2-QZVPPD single point in SMD water, in PySCF (27 atoms): 703 s on 16 vCPUs (AMD EPYC).", "ωB97M-V/def2-QZVPPD single point in SMD water, in PySCF (3 atoms): 8 s on 4 vCPUs (AMD EPYC)."]}